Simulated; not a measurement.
{"material": "amorphous SiO₂/largely crystalline HfO₂ with an oxide layer of 75% Sm and 25% Ti", "family": "dipole layers between amorphous silica and largely crystalline hafnia", "design": {"dopant": "Ti", "codopant": "Sm", "share": 75}, "added_cations_1e14_per_cm2": {"Sm": 5.44, "Ti": 1.81}, "method": "Learned potentials made this structure. NEP89 quenched the two films, and PET-MAD relaxed them, and then, with every mass set to 25 u, melted the middle of the stack at 5000 K, held it at 3200 K for 4.5 ps, cooled it to 1400 K in 9 ps and then to 100 K, and relaxed it. r²SCAN in our DFT code at 500 eV (PAW, Γ point, dipole correction) then relaxed it for up to 12 steps, towards 0.12 eV/Å. Atoms tagged 0 stayed where the potentials put them, and those tagged 2 moved as one body. The undoped stacks' and crystalline oxides' values were calculated beforehand in our DFT code, with the same PAW files. A threshold shift is the vacuum step of a blank, which is the same stack with a layer of HfO₂, less this stack's. The learned potential is poor for open 4f shells, so it melted Y in place of Sm, and only the DFT relaxation tells the two apart. There Sm is trivalent, with its 4f electrons held in the core, so their levels are left out of the gap.", "check_against_measurements": "This method missed its check: for six elements, differences between mean shifts were 0.32 V off, where 0.25 was allowed and predicting no change gives 0.44. That supports a large change's direction, and not its size. The other quantities are unchecked. No measured shift was compared for Sm. Measured with Ti alone, in other stacks: about +0.25 V for 1 nm of its oxide (Maeng et al., Applied Physics Letters 96, 082905, 2010).", "limits": "There is no silicon channel, gate metal or fixed charge, and the layer was put at the interface by hand. The potentials have no explicit long-range electrostatics. PET-MAD's energies favour large dipoles more than r²SCAN's do, so it probably exaggerates differences between layers. The slab's free faces can set its gap. The melt's height is fixed by an assumed volume for each oxide, which the added thickness mostly repeats.", "note": "This is one small glass. Its step scatters from glass to glass by 0.6 to 1.2 V, depending on the layer, so only the mean of many is a prediction. A state's shares are as our DFT code divides it among the atoms, and another division would give other shares.", "caution": "Some of these results are doubtful; see the notes after them.", "zero_of_the_shifts": "The blank only adds HfO₂ to HfO₂, which should shift nothing, yet its vacuum step lies 0.26 ± 0.05 V from that of the stack with no layer, for an unknown cause. So the zero of these shifts is unsure by about that much, and those from the blank were mostly more negative than the measured ones.", "threshold_shift_of_all_cells_V": {"mean": -0.375, "standard_error": 0.073, "cells": 128, "mean_from_the_stack_with_no_layer": -0.11}, "r2SCAN": {"vacuum_step_hafnia_less_silica_eV": -0.394, "slab_gap_eV": 4.045, "highest_filled_state_shares": {"Si": 0.0, "O": 0.95, "Hf": 0.03, "Sm": 0.01, "Ti": 0.01}, "lowest_empty_state_shares": {"Si": 0.35, "O": 0.62, "Hf": 0.0, "Sm": 0.02, "Ti": 0.01}, "threshold_shift_V": -1.002, "largest_force_left_eV_per_angstrom": 0.326, "dopants": {"Sm": {"effective_coordination_number": 6.01, "oxygen_bond_angstrom": 2.365, "share_of_its_oxygens_on_Si": 0.52, "share_of_its_oxygens_on_Hf": 0.52}, "Ti": {"effective_coordination_number": 3.98, "oxygen_bond_angstrom": 1.837, "share_of_its_oxygens_on_Si": 0.33, "share_of_its_oxygens_on_Hf": 0.56}}, "Si_O_Si_bridges": 40, "oxygens_on_one_Si": 15, "O_O_bonds": 0}, "structure_from_the_learned_potentials": {"cell_angstrom": [10.5, 10.5, 29.0], "elements": "Si O O Si O O O O O O O O O O Si O O O O Si O Si O Si O O O Si O O Si O Si Si O O O O O Si O O Si Si Si Si Si O O O O O O Si Si O O O Si Si Si Si O O O O O O Si Si O O O O Hf O O Hf Hf O O Hf O O O O O Hf Hf O O Hf Hf O O Hf O O O O O Hf O O O Hf Hf Hf O O Hf O O O Hf O O O O O O O O Hf O Hf Hf Hf Hf O O O O O O O O Hf Hf Hf Hf O O O O O O Sm Sm O O Sm O O O Sm O Sm O Ti O Ti Sm O O", "tags": "100111110011010010000000101011011001100100010100000110010011110011111001221221222221111112221121211121212221121212221122112211212111221212221111111111111111111111111", "positions_angstrom": [[4.87, 4.928, 9.626], [6.033, 1.217, 6.271], [3.886, 8.082, 8.587], [6.176, 4.967, 12.272], [1.005, 3.456, 11.378], [9.478, 7.22, 11.029], [9.978, 0.298, 10.077], [5.934, 4.453, 10.688], [4.447, 2.524, 7.997], [1.002, 2.716, 5.234], [6.879, 3.76, 13.068], [7.883, 2.216, 15.134], [8.086, 0.843, 7.956], [1.409, 7.838, 9.709], [3.244, 1.565, 8.527], [6.092, 9.52, 7.803], [3.375, 2.762, 12.177], [9.304, 9.105, 8.005], [6.905, 5.936, 5.999], [1.547, 9.244, 5.838], [5.449, 5.414, 8.25], [9.769, 4.477, 8.466], [0.288, 3.91, 7.366], [2.596, 6.413, 5.961], [5.988, 1.052, 11.42], [10.462, 9.365, 5.558], [7.688, 9.82, 10.174], [6.982, 0.121, 6.973], [7.175, 6.22, 12.079], [4.732, 5.375, 12.892], [2.14, 1.703, 5.849], [9.417, 4.854, 12.048], [6.422, 9.976, 11.197], [4.805, 9.402, 8.774], [7.857, 9.764, 5.905], [9.238, 3.411, 9.638], [1.318, 6.674, 12.154], [8.753, 5.523, 7.776], [1.642, 5.239, 5.363], [2.092, 2.211, 11.346], [5.622, 3.816, 6.098], [9.032, 7.354, 5.942], [8.516, 5.862, 6.212], [6.613, 3.026, 14.525], [4.952, 2.414, 6.447], [0.011, 0.099, 11.657], [9.152, 8.893, 6.37], [4.192, 6.049, 5.941], [2.104, 0.169, 5.297], [2.278, 7.878, 5.256], [9.487, 4.816, 5.351], [2.747, 2.145, 9.886], [0.47, 9.06, 11.887], [5.515, 5.344, 6.614], [2.284, 7.912, 8.338], [5.197, 9.34, 10.314], [2.138, 6.531, 7.516], [2.01, 1.713, 7.485], [8.789, 10.284, 9.079], [0.566, 7.664, 11.091], [8.779, 6.392, 12.253], [10.159, 4.208, 10.783], [3.814, 0.082, 8.365], [1.738, 9.137, 7.441], [0.181, 5.253, 9.631], [9.734, 0.648, 12.924], [3.414, 5.158, 10.066], [1.486, 0.808, 11.653], [1.907, 3.543, 15.204], [0.465, 4.179, 5.776], [3.65, 2.209, 5.499], [1.622, 2.403, 14.102], [7.489, 10.21, 23.7], [2.241, 3.199, 23.717], [7.635, 8.639, 19.539], [2.242, 10.204, 23.705], [4.685, 6.696, 23.766], [2.634, 8.559, 19.622], [6.114, 3.199, 22.226], [9.929, 3.203, 23.763], [7.489, 3.206, 23.693], [0.869, 10.204, 22.233], [9.93, 6.706, 23.757], [1.262, 10.208, 16.161], [8.735, 2.888, 19.261], [9.294, 5.238, 18.635], [2.654, 7.603, 15.268], [7.781, 0.729, 16.551], [7.627, 4.734, 19.611], [2.241, 6.706, 23.716], [4.685, 3.194, 23.761], [0.871, 3.205, 22.242], [2.533, 4.959, 19.637], [9.48, 8.235, 18.968], [10.254, 4.954, 21.948], [2.464, 1.439, 19.709], [2.278, 8.452, 21.754], [8.466, 0.038, 18.716], [6.836, 8.026, 17.799], [3.882, 8.32, 17.901], [7.526, 8.453, 21.748], [5.369, 9.252, 14.322], [10.252, 8.455, 21.942], [1.19, 6.702, 20.083], [2.28, 4.956, 21.76], [8.784, 8.454, 23.33], [3.533, 1.446, 23.339], [7.273, 1.465, 19.605], [3.779, 6.651, 19.879], [7.527, 4.962, 21.744], [0.008, 3.227, 18.166], [4.684, 10.196, 23.764], [6.406, 1.63, 17.754], [9.93, 10.204, 23.756], [8.78, 1.454, 23.327], [7.524, 1.455, 21.742], [0.567, 3.441, 16.136], [6.639, 6.761, 20.078], [10.253, 1.457, 21.943], [4.998, 1.447, 21.942], [6.401, 10.172, 20.156], [3.564, 10.346, 19.587], [5.003, 4.95, 21.951], [3.533, 8.446, 23.339], [6.294, 3.2, 20.136], [5.203, 6.814, 18.414], [8.781, 4.954, 23.331], [10.49, 10.166, 17.944], [6.115, 10.2, 22.231], [1.067, 3.315, 20.095], [3.348, 3.504, 15.907], [4.071, 9.96, 15.707], [2.277, 1.459, 21.754], [5.001, 8.448, 21.948], [9.602, 1.541, 16.997], [7.491, 6.705, 23.71], [5.737, 7.403, 15.0], [0.872, 6.705, 22.239], [6.12, 6.7, 22.236], [3.536, 4.947, 23.344], [0.098, 6.706, 18.246], [6.916, 9.866, 15.341], [1.375, 8.49, 17.993], [3.527, 3.165, 19.195], [9.11, 6.978, 13.717], [6.381, 5.035, 18.154], [2.017, 5.029, 14.357], [0.072, 1.216, 14.925], [4.959, 3.419, 17.452], [1.029, 10.145, 20.064], [5.494, 1.862, 14.237], [7.971, 7.874, 15.801], [1.312, 4.985, 18.082], [1.137, 1.481, 18.25], [9.177, 9.639, 16.369], [2.692, 4.998, 12.151], [5.967, 4.14, 15.498], [0.726, 6.858, 14.512], [4.07, 5.552, 17.38], [2.772, 9.035, 16.426], [4.083, 10.367, 13.023], [4.7, 1.42, 12.681], [4.238, 5.734, 15.224], [6.527, 9.22, 12.598], [10.042, 6.908, 16.312]]}, "structure_after_r2SCAN": {"cell_angstrom": [10.5, 10.5, 29.0], "elements": "Si O O Si O O O O O O O O O O Si O O O O Si O Si O Si O O O Si O O Si O Si Si O O O O O Si O O Si Si Si Si Si O O O O O O Si Si O O O Si Si Si Si O O O O O O Si Si O O O O Hf O O Hf Hf O O Hf O O O O O Hf Hf O O Hf Hf O O Hf O O O O O Hf O O O Hf Hf Hf O O Hf O O O Hf O O O O O O O O Hf O Hf Hf Hf Hf O O O O O O O O Hf Hf Hf Hf O O O O O O Sm Sm O O Sm O O O Sm O Sm O Ti O Ti Sm O O", "tags": "100111110011010010000000101011011001100100010100000110010011110011111001221221222221111112221121211121212221121212221122112211212111221212221111111111111111111111111", "positions_angstrom": [[4.877, 5.154, 9.691], [6.033, 1.217, 6.271], [3.886, 8.082, 8.587], [6.315, 5.232, 12.28], [1.049, 3.524, 11.318], [9.573, 7.363, 11.002], [10.038, 0.3, 10.078], [6.036, 4.816, 10.693], [4.447, 2.524, 7.997], [1.002, 2.716, 5.234], [7.06, 3.961, 12.926], [8.171, 2.501, 14.945], [8.086, 0.843, 7.956], [1.431, 7.96, 9.696], [3.244, 1.565, 8.527], [6.092, 9.52, 7.803], [3.51, 2.807, 12.033], [9.304, 9.105, 8.005], [6.905, 5.936, 5.999], [1.547, 9.244, 5.838], [5.449, 5.414, 8.25], [9.769, 4.477, 8.466], [0.288, 3.91, 7.366], [2.596, 6.413, 5.961], [6.088, 1.127, 11.307], [10.462, 9.365, 5.558], [7.731, 9.818, 10.168], [6.982, 0.121, 6.973], [7.339, 6.469, 12.182], [4.895, 5.592, 12.968], [2.14, 1.703, 5.849], [9.541, 5.004, 12.04], [6.456, 10.033, 11.17], [4.805, 9.402, 8.774], [7.857, 9.764, 5.905], [9.262, 3.458, 9.676], [1.438, 6.832, 12.114], [8.753, 5.523, 7.776], [1.642, 5.239, 5.363], [2.145, 2.299, 11.331], [5.622, 3.816, 6.098], [9.032, 7.354, 5.942], [8.516, 5.862, 6.212], [6.85, 3.283, 14.408], [4.952, 2.414, 6.447], [0.036, 0.206, 11.678], [9.152, 8.893, 6.37], [4.192, 6.049, 5.941], [2.104, 0.169, 5.297], [2.278, 7.878, 5.256], [9.487, 4.816, 5.351], [2.645, 2.071, 9.855], [0.583, 9.175, 11.946], [5.515, 5.344, 6.614], [2.284, 7.912, 8.338], [5.222, 9.367, 10.311], [2.138, 6.531, 7.516], [2.01, 1.713, 7.485], [8.819, 10.295, 9.078], [0.644, 7.785, 11.08], [8.953, 6.555, 12.289], [10.215, 4.304, 10.768], [3.814, 0.082, 8.365], [1.738, 9.137, 7.441], [0.193, 5.315, 9.575], [9.724, 0.768, 12.911], [3.412, 5.234, 10.147], [1.489, 0.97, 11.848], [2.107, 4.26, 15.282], [0.465, 4.179, 5.776], [3.65, 2.209, 5.499], [1.833, 3.373, 13.927], [7.953, 10.723, 23.543], [2.706, 3.712, 23.56], [8.098, 9.152, 19.436], [2.706, 10.716, 23.548], [5.149, 7.208, 23.609], [3.063, 9.06, 19.474], [6.578, 3.712, 22.069], [10.393, 3.715, 23.606], [7.953, 3.719, 23.536], [1.333, 10.717, 22.076], [10.395, 7.219, 23.6], [1.588, 10.65, 15.847], [9.147, 3.413, 19.133], [9.72, 5.76, 18.49], [3.354, 8.366, 14.98], [8.108, 1.044, 16.391], [8.047, 5.264, 19.443], [2.705, 7.219, 23.559], [5.149, 3.706, 23.604], [1.335, 3.718, 22.085], [3.051, 5.501, 19.431], [9.905, 8.681, 18.801], [10.718, 5.466, 21.791], [2.818, 1.904, 19.552], [2.742, 8.964, 21.597], [8.958, 0.505, 18.667], [7.188, 8.607, 17.759], [4.249, 8.692, 17.727], [7.99, 8.966, 21.592], [5.549, 9.522, 14.397], [10.716, 8.968, 21.785], [1.684, 7.23, 19.882], [2.745, 5.469, 21.604], [9.248, 8.967, 23.174], [3.997, 1.959, 23.182], [7.74, 1.948, 19.472], [4.271, 7.249, 19.872], [7.991, 5.474, 21.587], [0.396, 3.74, 18.117], [5.148, 10.709, 23.607], [6.849, 1.987, 17.646], [10.394, 10.717, 23.599], [9.244, 1.967, 23.17], [7.988, 1.967, 21.585], [0.746, 3.963, 16.084], [7.098, 7.237, 19.945], [10.717, 1.97, 21.786], [5.462, 1.96, 21.785], [6.839, 10.681, 20.013], [3.966, 10.85, 19.323], [5.467, 5.463, 21.794], [3.997, 8.958, 23.182], [6.715, 3.711, 19.918], [5.63, 7.318, 18.372], [9.245, 5.466, 23.174], [10.868, 10.656, 17.768], [6.579, 10.712, 22.074], [1.462, 3.793, 19.94], [3.545, 4.001, 15.94], [4.536, 10.611, 15.826], [2.741, 1.971, 21.597], [5.465, 8.96, 21.791], [9.922, 1.929, 16.817], [7.955, 7.218, 23.553], [6.105, 7.727, 15.117], [1.336, 7.217, 22.082], [6.584, 7.213, 22.079], [4.0, 5.46, 23.187], [0.562, 7.194, 18.086], [7.217, 10.183, 15.2], [1.8, 9.05, 17.815], [3.915, 3.611, 19.189], [9.394, 7.203, 13.686], [6.858, 5.609, 17.923], [2.278, 5.807, 14.609], [0.318, 1.808, 14.726], [5.404, 3.781, 17.48], [1.456, 10.654, 19.922], [5.709, 2.138, 14.156], [8.326, 8.172, 15.743], [1.724, 5.452, 17.944], [1.514, 1.958, 18.048], [9.527, 10.03, 16.26], [2.733, 5.039, 12.411], [6.268, 4.421, 15.39], [1.136, 7.843, 14.297], [4.356, 5.904, 17.652], [3.19, 9.632, 16.323], [4.218, 10.61, 13.081], [4.896, 1.607, 12.628], [4.534, 6.153, 15.303], [6.56, 9.338, 12.599], [10.574, 7.428, 16.158]]}, "notes_on_the_results": {"known_limit": "Where our DFT code holds a lanthanide's 4f shell in the core, it uses pslibrary's PAW files with an added f projector. That projector was set by agreement with VASP, so a repeat in VASP isn't wholly independent. "}, "run_times": ["melt and quench of 2 cells with the learned potential PET-MAD, 64 runs (165 atoms): 2,816 to 5,030 s each on 4 vCPUs (AMD EPYC, Intel Xeon).", "r²SCAN relaxation in our DFT code, 128 runs (165 atoms): 167 to 1,316 s each on 16 vCPUs (AMD EPYC, Intel Xeon).", "HSE06 single point in our DFT code, 4 runs (165 atoms): 504 to 948 s each on 16 vCPUs (AMD EPYC, Intel Xeon)."]}